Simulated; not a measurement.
{"material": "amorphous Al₆₁Si₂₁La₁₈ oxynitride with 40% N", "family": "amorphous high-κ oxides", "design": {"base": "Al", "second": "Si", "second_percent": 21, "third": "La", "third_percent": 18, "fourth": null, "fourth_percent": 0, "nitrogen": 40}, "nominal_atomic_percent": {"Al": 26.1, "La": 7.7, "N": 22.89, "O": 34.33, "Si": 8.98}, "method": "One cell of this glass, which learned potentials quenched from the melt and DFT then relaxed. One cell's values scatter about the glass's. Springs kept the hot anions from pairing. So fast a quench leaves more disorder than a real glass has, and the composition may really crystallise or unmix. VASP then calculated the cells in r²SCAN+rVV10 at one k-point, without spin. A cell counts as relaxed if no force is over 0.15 eV/Å. A learned potential proposes how the ions follow a strain or a field, and directions in which it slides are pinned. That can leave one cell's modulus a fifth too high. The moduli are Voigt's averages, an upper bound. Neighbours are counted within 1.32 times the cation's usual distance to its three nearest anions, and their means are over the cations. The mean bond length averages each kind of bond's median. The formation energy is from the elements' crystals and molecules, whose runs had their own cutoff and k-meshes, with no correction. The electrons' responses are plain r²SCAN's. The spectrum is of independent electrons on a finer mesh, with the empty bands raised by HSE06's shift. Tauc's line is fitted where α is 30,000 to 200,000 per cm, and no gap is given where it ends well below the cells' lowest transitions. The index is at 633 nm, from ε∞ in a finite field, with that spectrum's dispersion.", "check_against_measurements": {"summary": "Against measurements on dense films and bulk glasses of oxides and oxynitrides, this method's mean error, and its root-mean-square error in a change, were: density 1% low and 5% (45 cases); Young's modulus 18% low and 21% (29 cases); index 1% high and 3% (34 cases); dielectric constant κ 3% low and 37% (76 cases); Tauc gap 13% low and 23% (31 cases, and 1 with no value). Over amorphous materials of all sorts, they were 1% high and 2% for 50 bond lengths, and 1% high and 13% for 53 coordination numbers. No formation energy or thermal conductivity was compared.", "properties": {"density": {"bar": "met", "least_change_taken_as_resolved": "12%"}, "Young's modulus": {"bar": "missed, with an error in a change of 21% (23% among films), against a bar of 11% and 64% for predicting no change", "least_change_taken_as_resolved": "26%"}, "refractive index": {"bar": "missed, with an error in a change of 4.1% among films, against a bar of 3.5% and 19% for predicting no change", "least_change_taken_as_resolved": "7%"}, "dielectric constant κ": {"bar": "missed, with an error in a change of 37% (45% among films), against a bar of 15% and 90% for predicting no change", "least_change_taken_as_resolved": "57%"}, "Tauc gap": {"bar": "missed, with an error in a change of 23%, against a bar of 9% and 39% for predicting no change", "least_change_taken_as_resolved": "26%"}, "mean bond length": {"bar": "missed, with an error in a change of 2.7% among films, against a bar of 2% and 22% for predicting no change", "least_change_taken_as_resolved": "4%"}, "mean coordination number": {"bar": "missed, with an error in a change of 13% (15% among films), against a bar of 10% and 69% for predicting no change", "least_change_taken_as_resolved": "17%"}}}, "atoms_in_the_cell": {"Al": 25, "La": 8, "N": 23, "O": 33, "Si": 9}, "density_g_per_cm3": 3.966, "youngs_modulus_gpa": 149.479, "mean_coordination": 4.81, "mean_bond_length_angstrom": 2.042, "formation_energy_ev_per_atom": -2.448, "static_dielectric_constant": 12.574, "refractive_index": 1.947, "tauc_gap_ev": 4.398, "bulk_modulus_gpa": 112.386, "shear_modulus_gpa": 58.467, "electronic_dielectric_constant": 3.687, "hse06_gap_between_levels_at_gamma_ev": 3.784, "failures": [], "structure_from_the_learned_potential": {"cubic_cell_side_angstrom": 10.661, "positions_angstrom": {"Al": [[8.598, 3.099, 3.356], [0.677, 0.569, 3.507], [9.618, 5.686, 5.225], [2.08, 7.049, 0.964], [9.706, 5.886, 2.373], [0.38, 3.163, 2.04], [6.379, 5.877, 8.033], [0.871, 2.759, 7.947], [3.757, 2.166, 8.451], [10.615, 2.83, 4.964], [5.42, 8.292, 9.107], [9.055, 1.8, 9.284], [2.538, 9.605, 8.23], [2.214, 4.386, 10.116], [7.365, 9.129, 6.518], [0.083, 8.433, 10.127], [9.031, 7.297, 8.447], [4.708, 7.967, 6.527], [8.722, 4.028, 6.897], [5.323, 0.202, 8.196], [4.431, 5.828, 2.958], [4.521, 6.134, 0.422], [7.76, 10.04, 10.037], [7.63, 7.235, 0.065], [3.273, 6.49, 8.163]], "La": [[5.089, 9.148, 1.904], [8.265, 10.253, 3.438], [1.906, 0.314, 0.54], [3.505, 2.739, 3.632], [6.444, 1.792, 5.644], [1.846, 8.366, 3.778], [9.425, 4.563, 10.385], [10.178, 10.461, 6.949]], "N": [[8.107, 3.196, 8.495], [5.54, 2.022, 8.035], [2.448, 2.309, 7.249], [1.327, 8.709, 0.8], [8.966, 3.934, 5.003], [3.799, 8.285, 8.211], [2.967, 6.034, 10.029], [10.617, 6.764, 9.312], [4.564, 4.548, 1.507], [5.665, 10.004, 6.611], [3.997, 8.603, 4.926], [4.685, 6.056, 6.872], [9.693, 5.669, 7.09], [5.896, 6.03, 4.143], [8.78, 8.571, 10.125], [9.479, 4.081, 2.115], [0.938, 6.19, 2.238], [1.165, 3.598, 3.679], [3.755, 7.208, 1.9], [7.227, 2.043, 2.805], [3.981, 0.978, 5.288], [6.177, 2.564, 0.055], [5.797, 7.378, 10.604]], "O": [[9.731, 1.649, 3.936], [3.515, 3.116, 9.949], [3.586, 0.34, 8.862], [8.934, 8.555, 7.215], [1.802, 6.446, 7.238], [1.091, 3.718, 0.549], [7.269, 0.075, 0.977], [7.001, 4.989, 6.572], [0.14, 1.739, 9.15], [10.546, 9.75, 4.105], [3.947, 1.81, 1.483], [3.066, 5.351, 3.955], [10.286, 2.727, 6.742], [8.422, 0.316, 8.718], [2.277, 10.496, 2.936], [7.01, 8.047, 2.517], [0.511, 1.401, 1.915], [8.655, 6.297, 1.065], [5.82, 10.433, 3.876], [7.817, 6.19, 9.154], [0.909, 9.573, 8.929], [6.405, 7.761, 7.663], [8.716, 2.072, 0.321], [1.032, 4.385, 8.662], [2.026, 10.244, 6.655], [6.038, 9.899, 9.475], [1.283, 1.393, 5.04], [5.734, 4.571, 9.053], [5.106, 3.69, 5.187], [0.603, 6.07, 4.771], [8.759, 6.514, 3.833], [8.142, 0.025, 5.794], [7.328, 8.223, 5.03]], "Si": [[0.497, 5.899, 7.972], [1.46, 5.272, 3.619], [7.3, 1.771, 1.144], [5.57, 5.181, 5.64], [2.516, 1.062, 6.104], [4.637, 3.061, 0.677], [4.746, 10.101, 5.095], [7.166, 7.132, 3.864], [6.449, 3.101, 9.049]]}}, "structure_relaxed_by_dft": {"cubic_cell_side_angstrom": 10.654, "positions_angstrom": {"Al": [[8.586, 3.104, 3.358], [0.681, 0.568, 3.517], [9.596, 5.682, 5.231], [2.08, 7.045, 0.951], [9.7, 5.898, 2.377], [0.37, 3.154, 2.039], [6.377, 5.878, 8.027], [0.869, 2.75, 7.957], [3.76, 2.16, 8.451], [10.599, 2.828, 4.975], [5.41, 8.286, 9.108], [9.055, 1.788, 9.288], [2.532, 9.597, 8.217], [2.22, 4.385, 10.121], [7.367, 9.117, 6.522], [0.086, 8.43, 10.101], [9.04, 7.284, 8.425], [4.726, 7.974, 6.521], [8.704, 4.021, 6.904], [5.336, 0.205, 8.191], [4.427, 5.819, 2.952], [4.515, 6.13, 0.424], [7.755, 10.028, 10.033], [7.632, 7.223, 0.045], [3.277, 6.484, 8.15]], "La": [[5.073, 9.161, 1.92], [8.261, 10.243, 3.447], [1.877, 0.343, 0.524], [3.465, 2.721, 3.615], [6.439, 1.817, 5.589], [1.854, 8.353, 3.774], [9.419, 4.564, 10.379], [10.175, 10.465, 6.93]], "N": [[8.111, 3.19, 8.501], [5.546, 2.02, 8.028], [2.449, 2.318, 7.248], [1.352, 8.715, 0.77], [8.948, 3.924, 5.008], [3.796, 8.278, 8.206], [2.967, 6.036, 10.019], [10.625, 6.76, 9.302], [4.549, 4.542, 1.507], [5.659, 9.981, 6.609], [3.998, 8.604, 4.918], [4.691, 6.06, 6.866], [9.684, 5.658, 7.097], [5.889, 6.02, 4.13], [8.783, 8.556, 10.087], [9.469, 4.087, 2.114], [0.935, 6.201, 2.231], [1.15, 3.602, 3.681], [3.757, 7.201, 1.889], [7.218, 2.041, 2.821], [3.989, 0.989, 5.286], [6.179, 2.564, 0.062], [5.798, 7.346, 10.581]], "O": [[9.723, 1.648, 3.939], [3.524, 3.118, 9.944], [3.585, 0.339, 8.857], [8.944, 8.545, 7.195], [1.811, 6.393, 7.221], [1.122, 3.695, 0.57], [7.274, 0.07, 0.986], [6.99, 4.968, 6.565], [0.148, 1.72, 9.16], [10.548, 9.741, 4.124], [3.938, 1.809, 1.48], [3.052, 5.361, 3.943], [10.279, 2.709, 6.748], [8.401, 0.318, 8.709], [2.287, 10.503, 2.938], [7.004, 8.057, 2.526], [0.498, 1.393, 1.926], [8.648, 6.304, 1.069], [5.817, 10.44, 3.878], [7.825, 6.178, 9.139], [0.893, 9.555, 8.887], [6.41, 7.759, 7.666], [8.72, 2.07, 0.333], [1.005, 4.369, 8.686], [2.032, 10.246, 6.643], [6.033, 9.891, 9.475], [1.293, 1.414, 5.033], [5.739, 4.573, 9.049], [5.081, 3.699, 5.158], [0.579, 6.068, 4.754], [8.741, 6.507, 3.837], [8.128, 0.018, 5.786], [7.302, 8.207, 5.044]], "Si": [[0.499, 5.88, 7.972], [1.448, 5.273, 3.607], [7.3, 1.769, 1.156], [5.559, 5.186, 5.631], [2.524, 1.073, 6.103], [4.638, 3.062, 0.676], [4.744, 10.099, 5.099], [7.151, 7.127, 3.867], [6.449, 3.1, 9.041]]}}, "run_times": ["melt and quench on the learned potential PET-MAD-S 1.6 (with VASP's single points, to correct its pressure), 6 runs (96 to 103 atoms): 6,223 to 7,053 s each on 4 vCPUs (AMD EPYC).", "r²SCAN+rVV10 relaxation in VASP, 6 runs (96 to 103 atoms): 309 to 1,131 s each on 16 vCPUs (AMD EPYC, Intel Xeon).", "r²SCAN response to a field in VASP, 4 runs (96 to 98 atoms): 1,545 to 2,170 s each on 16 vCPUs (AMD EPYC).", "r²SCAN+rVV10 force constants in VASP, 4 runs (96 to 98 atoms): 661 to 700 s each on 16 vCPUs (AMD EPYC, Intel Xeon).", "r²SCAN+rVV10 elastic constants in VASP, 6 runs (96 to 103 atoms): 813 to 1,314 s each on 16 vCPUs (AMD EPYC).", "HSE06 levels in VASP, 4 runs (96 to 98 atoms): 114 to 199 s each on 16 vCPUs (AMD EPYC, Intel Xeon).", "r²SCAN optical spectrum in VASP, 4 runs (96 to 98 atoms): 555 to 683 s each on 16 vCPUs (AMD EPYC)."]}